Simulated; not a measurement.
{"formula": "Hf2PtZn", "space_group": "Amm2", "property": "relaxed structure and formation energy", "method": {"name": "r²SCAN", "program": "dft", "known_error": "On alloys and other crystals with few anions or none in our tests, it missed measured formation enthalpies by 0.05 eV per atom and volumes by 1.5% on average. Its competing phases and elements may have used any of our builds. Put on one zero, their energies agreed within 0.13 meV per atom in nine of ten, but about one magnetic run in fifty ended in another state."}, "notes": ["A learned potential took the relaxation's first steps, and DFT finished it. No distortion of lower symmetry was looked for, except any that an order of spins or orbitals brings, so the crystal may be unstable against one.", "The values with spin–orbit coupling rest on a further run, with no atom moved. All the others leave it out.", "The hull is built from a list of measured and predicted phases of these elements, in the same method. Most of those were relaxed by a learned potential and then loosely by DFT, which in a few left the potential's cell as it was.", "In our tests the cohesive energies of 22 transition metals missed by 0.4 eV per atom on average, and a compound carries its elements' errors in proportion.", "The states at the Fermi level are averaged over about 0.1 eV.", "A label such as Hf1 counts that element's sites, in the structure's order.", "The formation energy is relative to hcp Hf, fcc Pt and hcp Zn.", "Our list of phases has no other structure of this formula, so none was compared."], "values": {"formation_energy_eV_per_atom": -0.683, "energy_above_hull_meV_per_atom": 50, "cohesive_energy_eV_per_atom": 5.65, "band_gap_eV": 0.0, "states_at_fermi_level_per_eV_per_atom": 0.71, "unenhanced_sommerfeld_coefficient_mJ_per_K2_per_mol_of_atoms": 1.67, "density_g_per_cm3": 13.94, "volume_Å3_per_atom": 18.38, "magnetic_order": "none", "formation_energy_with_spin_orbit_eV_per_atom": -0.688, "band_gap_with_spin_orbit_eV": 0.0, "states_at_fermi_level_with_spin_orbit_per_eV_per_atom": 0.7, "dimensions_of_bonding": 3, "is_polar": true, "nearest_neighbours_Å": {"Pt–Zn": 2.7, "Hf–Pt": 2.77, "Hf–Zn": 2.77}, "neighbours": {"Hf1": "3 Pt (1 at 2.77 and 2 at 2.90 Å), 4 Zn at 2.79 Å and 6 Hf (2 at 3.40 and 4 at 3.43 Å)", "Hf2": "3 Zn (1 at 2.77 and 2 at 2.90 Å), 4 Pt at 2.79 Å and 6 Hf (2 at 3.40 and 4 at 3.43 Å)", "Pt": "2 Zn at 2.70 Å and 7 Hf (1 at 2.77, 4 at 2.79 and 2 at 2.90 Å)", "Zn": "2 Pt at 2.70 Å and 7 Hf (1 at 2.77, 4 at 2.79 and 2 at 2.90 Å)"}, "shortest_distances_of_other_pairs_Å": {"Pt–Pt": 3.4, "Zn–Zn": 3.4}, "lowest_mixture_of_other_formulas": [{"formula": "HfPt", "space_group": "Cmcm", "share_of_atoms": 0.5, "formation_energy_eV_per_atom": -1.221, "structure_is_from": "the Materials Project"}, {"formula": "Hf6Zn7", "space_group": "R-3m", "share_of_atoms": 0.406, "formation_energy_eV_per_atom": -0.256, "structure_is_from": "OQMD"}, {"formula": "Hf2Zn", "space_group": "I4/mmm", "share_of_atoms": 0.094, "formation_energy_eV_per_atom": -0.202, "structure_is_from": "the Materials Project"}], "energy_above_that_mixture_meV_per_atom": 50}, "structure": {"cell": {"a": 4.227, "b": 3.396, "c": 10.244}, "sites": [["Hf", "2a", 0, 0, 0], ["Hf", "2b", 0.5, 0, 0.2951], ["Pt", "2a", 0, 0, 0.7296], ["Zn", "2b", 0.5, 0, 0.5659]], "relaxed_in": "r²SCAN", "before_relaxation": {"source": "a calculated one from the Alexandria database", "space_group": "Amm2", "cell": {"a": 4.278, "b": 3.369, "c": 10.326}, "sites": [["Hf", "2a", 0, 0, 0], ["Hf", "2b", 0.5, 0, 0.2979], ["Pt", "2a", 0, 0, 0.7303], ["Zn", "2b", 0.5, 0, 0.5671]]}}, "notes_on_the_results": {"notes": ["No lower state came from starting with parallel or opposed spins."]}, "run_times": {"relaxation_and_ground_state": ["The learned potential PET-MAD, first guess at the structure, which DFT may not use (4 atoms): 10 s on 4 vCPUs (AMD EPYC).", "r²SCAN single point, 9 runs: from 9 s (4 atoms, 144 k-points, spin-polarised) to 39 s (8 atoms, 210 k-points, spin-polarised, light settings) on 4 vCPUs (AMD EPYC), summing to 2.8 min.", "r²SCAN single point, 2 runs (8 atoms, 270 k-points, spin-polarised, light settings): 16 to 19 s each on 16 vCPUs (AMD EPYC).", "r²SCAN relaxation (4 atoms, 540 k-points, 5 steps): 19 s on 4 vCPUs (AMD EPYC).", "r²SCAN relaxation (4 atoms, 3,000 k-points, 5 steps): 28 s on 16 vCPUs (AMD EPYC).", "r²SCAN single point with band energies (4 atoms, 576 k-points, bands at 490 k-points): 36 s on 4 vCPUs (AMD EPYC).", "r²SCAN single point with density of states (4 atoms, 1,944 k-points): 34 s on 4 vCPUs (AMD EPYC).", "r²SCAN+SOC single point with density of states (4 atoms, 1,944 k-points): 34 s on 16 vCPUs (AMD EPYC).", "Together these used 44 vCPU-minutes."]}}